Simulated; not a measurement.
{"material": "V₃Si on GaAs(110)", "family": "semiconductors under one contact", "design": {"semiconductor": "GaAs", "face": "(110)", "contact": "V3Si"}, "name": "V₃Si on GaAs(110)", "semiconductor": "GaAs", "semiconductor_face": "(110)", "contact": "V3Si", "contact_structure": "A15", "contact_space_group": "Pm-3n", "spin": "none, so any magnetic order is left out", "terminating_element": null, "segregated_element": null, "method": "Periodic cells of alternating semiconductor and contact, each with two interfaces and its own orientation of the contact, which takes the strain. The learned potential PET-MAD chose each cell's endings and arrangement. Our DFT code then relaxed all but the semiconductor's middle in r²SCAN (PAW, 480 eV). A barrier joins r²SCAN's Fermi level to the bulk's HSE06 band edges through the electrostatic potential in that middle, with spin–orbit coupling in the valence edge. It and the interface energy are means of the cell's two interfaces. The interface energy is against the bulk semiconductor and the strained contact, whose strain energy is the learned potential's, at the chemical potentials given, which are in the middle of any range that is left free, and against the pure element for any added atoms. That with no reservoir has each cell at the potentials that favour it least, of those that the two crystals allow. A relaxation has settled once its forces are under 0.12 eV/Å and the next step promises under 0.03 eV, or once they are under 0.35 eV/Å and two steps have gained under 0.03 eV.", "check_against_measurements": {"summary": "The calculated electron barriers were compared with 84 published values, for cleanly laid metals and a few silicides on 16 semiconductors, and their difference between two semiconductors under one contact was 0.42 eV off (root mean square), or 0.38 eV without two partly finished cases. Diamond, SiC, GaN and ZnO were then set aside, as their barriers had been 0.6 to 1.2 eV off in separate checks of changing the contact, and on the other eleven it was 0.30 eV off, against 0.58 eV for predicting none, with barriers that were 0.16 eV too low on average, and nearly 0.4 eV on ZnS, ZnTe and CdTe. The difference between two contacts on one III–V crystal was worse than predicting none, and so was that between two nitrides or other such compounds on Si or Ge. On Ge, counting a later comparison, six of the seven contacts that were calculated under 0.35 eV measure 0.49 to 0.60. The ordered alloys, InAs, GaSb, AlSb, AlP, BP, BAs, BeTe, CdSe, the polar faces of CdS, compound contacts on any of these but Si and Ge, hole barriers, interface energies and the effect of changing the face are unchecked.", "properties": {"electron barrier": {"bar": "missed, with an error in a change of 0.42 eV, against a bar of 0.40 and 1.50 for predicting no change, once two partly finished cases are counted", "least_change_taken_as_resolved": "0.45 eV"}}, "failed": {"a barrier's change between two contacts on one III–V crystal": "an error in a change of 0.22 eV, against a bar of 0.40 and 0.17 for predicting no change", "a barrier's change between two nitrides or other such compounds on Si or Ge": "an error in a change of 0.36 eV, against a bar of 0.40 and 0.26 for predicting no change"}}, "notes": ["arsenic's chemical potential is against its layers as r²SCAN relaxed them, which lie much further apart than in grey arsenic", "every interface is clean and at 0 K; the search lets the outer 3 to 4 Å of each crystal mix, which for a reactive metal can take up most or all of the contact, as that may be only 11 Å thick", "the search is short and can miss the lowest arrangement, and the barriers have no image lowering or band bending", "the k-mesh is shifted to leave out the zone's centre, so states at a band's very edge aren't sampled; a negative barrier means that the Fermi level lies in the band, and its size is rough", "VASP supplied the band edges' small steps from the k-mesh to the true extrema, and the spin–orbit shift"], "caution": "Some of these results are doubtful; see the notes after them.", "electron_barrier_eV": 0.65, "hole_barrier_eV": 0.58, "hse06_band_gap_eV": 1.23, "interface_energy_J_per_m2": 1.06, "interface_energy_with_no_reservoir_J_per_m2": 1.55, "values_are": "means over the cells", "cells_without_a_result": 0, "barrier_standard_error_eV": 0.1, "barrier_standard_error_is": "from the 0.14 eV by which such a contact's cells usually scatter", "chemical_potentials_against_the_elements_eV": {"Ga": -0.45, "As": -0.45, "V": -0.34, "Si": -1.01}, "cells": [{"contact_face": "(110)", "contact_strains_percent": [-1.0, -1.0], "area_angstrom2": 90.9, "formula": "As54Ga53Si24V80", "electron_barrier_eV": 0.68, "hole_barrier_eV": 0.54, "interface_energy_J_per_m2": 1.18, "rough_electron_barriers_at_the_semiconductors_upper_and_lower_faces_from_the_field_in_its_middle_eV": [0.6, 0.76], "k_mesh": [4, 2, 1], "largest_force_eV_per_angstrom": 0.098, "relaxation_settled": true, "thickest_mixed_layer_angstrom": 0.3, "contact_atoms": 104, "contact_atoms_over_3.6_angstrom_from_the_semiconductors": 69, "structure_from_the_learned_potential": {"lattice_angstrom": [[8.019, 0.0, 0.0], [0.0, 11.341, 0.0], [0.056, -5.537, 40.846]], "species": ["Si", "Si", "Si", "Si", "Si", "Si", "V", "V", "V", "V", "V", "V", "V", "V", "V", "V", "V", "V", "As", "As", "Ga", "V", "V", "V", "As", "As", "Ga", "Ga", "Ga", "Ga", "As", "As", "Ga", "As", "Ga", "As", "Ga", "Ga", "Ga", "Ga", "Ga", "Ga", "As", "As", "As", "As", "Ga", "As", "Ga", "As", "Ga", "As", "Ga", "As", "Ga", "As", "Ga", "As", "Ga", "As", "Ga", "As", "Ga", "As", "Ga", "As", "Ga", "As", "Ga", "As", "Ga", "As", "Ga", "As", "Ga", "As", "Ga", "As", "Ga", "As", "Ga", "As", "Ga", "As", "Ga", "As", "Ga", "As", "Ga", "As", "Ga", "As", "Ga", "As", "Ga", "As", "Ga", "As", "Ga", "As", "Ga", "As", "As", "As", "As", "As", "Ga", "Ga", "Ga", "Ga", "Ga", "Ga", "Ga", "As", "Ga", "As", "As", "As", "As", "As", "Ga", "As", "Ga", "As", "Ga", "Ga", "As", "As", "V", "V", "V", "V", "V", "V", "V", "V", "V", "V", "V", "Si", "Si", "Si", "Si", "Si", "Si", "V", "V", "V", "V", "V", "V", "V", "V", "V", "V", "V", "V", "V", "V", "V", "V", "V", "V", "Si", "Si", "Si", "Si", "Si", "Si", "V", "V", "V", "V", "V", "V", "V", "V", "V", "V", "V", "V", "V", "V", "V", "V", "V", "V", "Si", "Si", "Si", "Si", "Si", "Si", "V", "V", "V", "V", "V", "V", "V", "V", "V", "V", "V", "V", "V", "V", "V", "V", "V", "V"], "cartesian_positions_angstrom": [[3.38, 11.402, -15.742], [7.384, 11.414, -15.733], [4.724, 3.866, -15.699], [0.73, 3.832, -15.604], [6.083, 7.653, -15.532], [2.104, 7.68, -15.507], [6.762, 5.277, -14.802], [4.168, 6.274, -14.671], [6.77, 2.463, -14.712], [1.408, 1.465, -14.694], [1.312, 10.017, -14.611], [4.045, 9.034, -14.558], [5.367, 11.445, -14.119], [4.024, 1.949, -14.096], [1.466, 5.732, -14.049], [2.722, 3.825, -14.008], [6.666, 9.576, -13.994], [0.085, 7.704, -13.963], [3.008, 11.068, -13.201], [7.723, 0.51, -13.178], [5.314, 4.19, -13.144], [0.152, 3.359, -13.122], [5.627, 7.313, -12.891], [2.505, 8.011, -12.874], [7.635, 5.732, -12.411], [3.357, 5.702, -12.343], [5.678, 1.922, -12.148], [2.388, 2.309, -12.051], [4.859, 9.611, -11.984], [0.229, 9.282, -11.91], [1.943, 7.422, -10.154], [5.913, 7.282, -10.13], [0.106, 11.054, -10.099], [2.155, 1.155, -9.961], [4.2, 11.046, -10.021], [6.147, 1.225, -9.901], [7.975, 5.972, -9.885], [3.889, 5.946, -9.835], [2.039, 2.779, -8.073], [6.058, 2.849, -8.048], [5.975, 8.522, -8.005], [1.96, 8.539, -7.984], [0.049, 4.268, -8.099], [4.012, 4.24, -8.078], [7.988, 9.912, -7.949], [3.983, 9.881, -7.922], [0.0, 0.0, -6.015], [6.015, 7.088, -6.015], [0.0, 5.671, -6.015], [6.015, 1.418, -6.015], [4.01, 0.0, -6.015], [2.005, 7.088, -6.015], [4.01, 5.671, -6.015], [2.005, 1.418, -6.015], [2.005, 2.835, -4.01], [0.0, 9.924, -4.01], [2.005, 8.506, -4.01], [0.0, 4.253, -4.01], [6.015, 2.835, -4.01], [4.01, 9.924, -4.01], [6.015, 8.506, -4.01], [4.01, 4.253, -4.01], [4.01, 5.671, -2.005], [2.005, 1.418, -2.005], [4.01, 11.341, -2.005], [2.005, 7.088, -2.005], [8.019, 5.671, -2.005], [6.015, 1.418, -2.005], [8.019, 11.341, -2.005], [6.015, 7.088, -2.005], [6.015, 8.506, 0.0], [4.01, 4.253, 0.0], [6.015, 2.835, 0.0], [4.01, 9.924, 0.0], [2.005, 8.506, 0.0], [0.0, 4.253, 0.0], [2.005, 2.835, 0.0], [0.0, 9.924, 0.0], [0.0, 0.0, 2.005], [6.015, 7.088, 2.005], [0.0, 5.671, 2.005], [6.015, 1.418, 2.005], [4.01, 0.0, 2.005], [2.005, 7.088, 2.005], [4.01, 5.671, 2.005], [2.005, 1.418, 2.005], [2.005, 2.835, 4.01], [0.0, 9.924, 4.01], [2.005, 8.506, 4.01], [0.0, 4.253, 4.01], [6.015, 2.835, 4.01], [4.01, 9.924, 4.01], [6.015, 8.506, 4.01], [4.01, 4.253, 4.01], [4.01, 5.671, 6.015], [2.005, 1.418, 6.015], [4.01, 0.0, 6.015], [2.005, 7.088, 6.015], [0.0, 5.671, 6.015], [6.015, 1.418, 6.015], [0.0, 0.0, 6.015], [6.015, 7.088, 6.015], [8.02, 4.181, 7.962], [7.992, 9.93, 8.026], [4.037, 4.276, 8.023], [4.0, 9.935, 8.066], [2.048, 2.872, 7.955], [6.003, 2.81, 8.012], [5.995, 8.496, 8.054], [1.981, 8.52, 8.055], [7.989, 5.606, 9.895], [0.125, 11.409, 9.961], [3.964, 5.755, 9.975], [2.088, 1.509, 9.962], [4.111, 11.328, 10.118], [1.917, 7.068, 10.061], [6.068, 7.076, 10.078], [6.062, 1.495, 10.09], [4.516, 9.339, 11.934], [1.034, 10.018, 11.947], [1.729, 2.757, 12.057], [3.75, 4.511, 12.132], [5.744, 2.928, 12.179], [7.785, 4.638, 12.223], [6.545, 7.715, 12.555], [1.642, 7.486, 12.561], [3.782, 0.628, 12.905], [7.072, 11.606, 12.948], [4.08, 7.535, 13.638], [2.762, 9.707, 13.693], [5.641, 5.458, 13.734], [1.428, 0.498, 13.758], [7.833, 2.541, 13.838], [0.007, 9.25, 14.142], [5.47, 10.16, 14.164], [2.673, 5.389, 14.262], [0.116, 6.28, 14.235], [2.927, 2.648, 14.386], [5.422, 1.619, 14.483], [6.099, 7.698, 15.184], [2.066, 7.778, 15.229], [7.474, 11.624, 15.38], [3.444, 11.538, 15.387], [0.881, 4.047, 15.474], [4.76, 3.941, 15.482], [1.385, 10.13, 15.986], [4.066, 6.297, 15.998], [4.147, 9.159, 15.979], [1.493, 1.695, 16.083], [6.825, 5.394, 16.064], [6.793, 2.598, 16.18], [6.776, 9.632, 16.827], [1.47, 5.96, 16.928], [4.104, 2.061, 16.975], [0.057, 7.77, 16.814], [2.799, 3.999, 17.031], [5.471, 11.541, 16.904], [0.128, 0.696, 17.789], [2.777, 8.256, 17.69], [5.472, 4.483, 17.821], [2.754, 11.054, 17.762], [5.44, 7.291, 17.686], [0.106, 3.518, 17.838], [4.779, 9.649, 18.531], [7.461, 5.908, 18.566], [2.116, 2.085, 18.618], [0.758, 9.652, 18.533], [3.457, 5.91, 18.582], [6.116, 2.088, 18.62], [6.782, 11.056, 19.422], [1.44, 7.32, 19.403], [4.111, 3.517, 19.452], [6.784, 8.25, 19.397], [1.452, 4.484, 19.442], [4.122, 0.662, 19.441], [4.121, 7.787, 20.225], [6.792, 4.0, 20.27], [1.447, 11.53, 20.259], [5.455, 5.884, 20.246], [0.11, 2.095, 20.28], [2.779, 9.667, 20.229], [5.459, 10.146, 21.054], [0.109, 6.36, 21.064], [2.778, 2.564, 21.104], [0.115, 9.196, 21.054], [2.774, 5.404, 21.08], [5.458, 1.629, 21.099], [2.108, 7.775, 21.9], [4.772, 3.98, 21.939], [7.468, 11.554, 21.926], [6.133, 7.784, 21.899], [0.77, 3.988, 21.936], [3.455, 11.556, 21.94], [4.112, 9.188, 22.712], [6.766, 5.4, 22.711], [1.453, 1.63, 22.798], [4.131, 6.367, 22.699], [6.79, 2.576, 22.786], [1.458, 10.136, 22.757], [1.436, 5.879, 23.571], [4.128, 2.1, 23.658], [6.813, 9.668, 23.577], [2.759, 3.959, 23.62], [5.478, 11.586, 23.602], [0.114, 7.78, 23.584], [2.753, 8.224, 24.396], [5.42, 4.425, 24.436], [0.124, 0.693, 24.452], [5.47, 7.322, 24.385], [0.139, 3.536, 24.45], [2.816, 11.113, 24.449]]}, "structure_relaxed_in_r2scan": {"lattice_angstrom": [[8.019, 0.0, 0.0], [0.0, 11.341, 0.0], [0.045, -5.528, 40.827]], "species": ["Si", "Si", "Si", "Si", "Si", "Si", "V", "V", "V", "V", "V", "V", "V", "V", "V", "V", "V", "V", "As", "As", "Ga", "V", "V", "V", "As", "As", "Ga", "Ga", "Ga", "Ga", "As", "As", "Ga", "As", "Ga", "As", "Ga", "Ga", "Ga", "Ga", "Ga", "Ga", "As", "As", "As", "As", "Ga", "As", "Ga", "As", "Ga", "As", "Ga", "As", "Ga", "As", "Ga", "As", "Ga", "As", "Ga", "As", "Ga", "As", "Ga", "As", "Ga", "As", "Ga", "As", "Ga", "As", "Ga", "As", "Ga", "As", "Ga", "As", "Ga", "As", "Ga", "As", "Ga", "As", "Ga", "As", "Ga", "As", "Ga", "As", "Ga", "As", "Ga", "As", "Ga", "As", "Ga", "As", "Ga", "As", "Ga", "As", "As", "As", "As", "As", "Ga", "Ga", "Ga", "Ga", "Ga", "Ga", "Ga", "As", "Ga", "As", "As", "As", "As", "As", "Ga", "As", "Ga", "As", "Ga", "Ga", "As", "As", "V", "V", "V", "V", "V", "V", "V", "V", "V", "V", "V", "Si", "Si", "Si", "Si", "Si", "Si", "V", "V", "V", "V", "V", "V", "V", "V", "V", "V", "V", "V", "V", "V", "V", "V", "V", "V", "Si", "Si", "Si", "Si", "Si", "Si", "V", "V", "V", "V", "V", "V", "V", "V", "V", "V", "V", "V", "V", "V", "V", "V", "V", "V", "Si", "Si", "Si", "Si", "Si", "Si", "V", "V", "V", "V", "V", "V", "V", "V", "V", "V", "V", "V", "V", "V", "V", "V", "V", "V"], "cartesian_positions_angstrom": [[3.388, 11.379, -15.752], [7.394, 11.426, -15.747], [4.725, 3.858, -15.698], [0.734, 3.826, -15.624], [6.094, 7.641, -15.568], [2.124, 7.675, -15.54], [6.767, 5.264, -14.835], [4.169, 6.278, -14.681], [6.77, 2.473, -14.73], [1.41, 1.466, -14.723], [1.344, 10.006, -14.686], [4.074, 9.005, -14.593], [5.383, 11.424, -14.079], [4.023, 1.93, -14.105], [1.449, 5.742, -14.07], [2.689, 3.79, -13.981], [6.697, 9.562, -14.01], [0.101, 7.712, -13.981], [2.999, 11.003, -13.196], [7.737, 0.555, -13.193], [5.319, 4.209, -13.144], [0.178, 3.377, -13.129], [5.623, 7.318, -12.941], [2.476, 7.981, -12.879], [7.61, 5.737, -12.438], [3.352, 5.709, -12.353], [5.721, 1.962, -12.166], [2.383, 2.266, -12.052], [4.81, 9.545, -11.961], [0.236, 9.288, -11.887], [1.926, 7.425, -10.136], [5.884, 7.289, -10.101], [0.108, 11.064, -10.109], [2.15, 1.144, -9.951], [4.216, 11.042, -10.034], [6.142, 1.238, -9.91], [7.947, 5.976, -9.899], [3.871, 5.941, -9.85], [2.034, 2.78, -8.074], [6.057, 2.852, -8.048], [5.972, 8.524, -7.988], [1.948, 8.549, -7.972], [0.044, 4.274, -8.096], [4.008, 4.24, -8.073], [7.975, 9.918, -7.945], [3.981, 9.884, -7.917], [0.0, 0.0, -6.015], [6.015, 7.088, -6.015], [0.0, 5.671, -6.015], [6.015, 1.418, -6.015], [4.01, 0.0, -6.015], [2.005, 7.088, -6.015], [4.01, 5.671, -6.015], [2.005, 1.418, -6.015], [2.005, 2.835, -4.01], [0.0, 9.924, -4.01], [2.005, 8.506, -4.01], [0.0, 4.253, -4.01], [6.015, 2.835, -4.01], [4.01, 9.924, -4.01], [6.015, 8.506, -4.01], [4.01, 4.253, -4.01], [4.01, 5.671, -2.005], [2.005, 1.418, -2.005], [4.01, 11.341, -2.005], [2.005, 7.088, -2.005], [8.019, 5.671, -2.005], [6.015, 1.418, -2.005], [8.019, 11.341, -2.005], [6.015, 7.088, -2.005], [6.015, 8.506, 0.0], [4.01, 4.253, 0.0], [6.015, 2.835, 0.0], [4.01, 9.924, 0.0], [2.005, 8.506, 0.0], [0.0, 4.253, 0.0], [2.005, 2.835, 0.0], [0.0, 9.924, 0.0], [0.0, 0.0, 2.005], [6.015, 7.088, 2.005], [0.0, 5.671, 2.005], [6.015, 1.418, 2.005], [4.01, 0.0, 2.005], [2.005, 7.088, 2.005], [4.01, 5.671, 2.005], [2.005, 1.418, 2.005], [2.005, 2.835, 4.01], [0.0, 9.924, 4.01], [2.005, 8.506, 4.01], [0.0, 4.253, 4.01], [6.015, 2.835, 4.01], [4.01, 9.924, 4.01], [6.015, 8.506, 4.01], [4.01, 4.253, 4.01], [4.01, 5.671, 6.015], [2.005, 1.418, 6.015], [4.01, 0.0, 6.015], [2.005, 7.088, 6.015], [0.0, 5.671, 6.015], [6.015, 1.418, 6.015], [0.0, 0.0, 6.015], [6.015, 7.088, 6.015], [8.012, 4.18, 7.961], [7.988, 9.93, 8.035], [4.022, 4.278, 8.024], [4.001, 9.943, 8.074], [2.036, 2.863, 7.963], [5.988, 2.82, 8.004], [5.992, 8.49, 8.059], [1.984, 8.522, 8.062], [7.994, 5.597, 9.902], [0.065, 11.409, 9.995], [3.963, 5.743, 9.998], [2.048, 1.483, 9.964], [4.082, 11.35, 10.147], [1.913, 7.061, 10.068], [6.079, 7.062, 10.069], [6.036, 1.52, 10.077], [4.47, 9.255, 11.92], [1.033, 9.933, 11.961], [1.722, 2.743, 12.048], [3.738, 4.469, 12.15], [5.749, 2.95, 12.179], [7.81, 4.654, 12.24], [6.525, 7.751, 12.534], [1.678, 7.428, 12.576], [3.792, 0.641, 12.892], [7.085, 11.582, 12.931], [4.111, 7.482, 13.635], [2.775, 9.715, 13.678], [5.688, 5.438, 13.752], [1.415, 0.502, 13.728], [7.84, 2.568, 13.835], [-0.001, 9.247, 14.159], [5.466, 10.144, 14.145], [2.692, 5.412, 14.28], [0.111, 6.284, 14.261], [2.973, 2.677, 14.362], [5.439, 1.603, 14.489], [6.116, 7.706, 15.204], [2.074, 7.79, 15.243], [7.486, 11.615, 15.381], [3.448, 11.551, 15.385], [0.903, 4.046, 15.464], [4.761, 3.948, 15.505], [1.418, 10.153, 15.969], [4.095, 6.333, 16.027], [4.141, 9.162, 15.978], [1.484, 1.669, 16.06], [6.813, 5.39, 16.054], [6.815, 2.597, 16.153], [6.783, 9.646, 16.827], [1.47, 5.95, 16.918], [4.104, 2.072, 16.96], [0.072, 7.778, 16.819], [2.799, 4.007, 17.013], [5.482, 11.54, 16.875], [0.133, 0.702, 17.777], [2.782, 8.252, 17.678], [5.479, 4.492, 17.82], [2.761, 11.065, 17.753], [5.441, 7.302, 17.686], [0.104, 3.514, 17.824], [4.781, 9.656, 18.536], [7.467, 5.917, 18.571], [2.118, 2.087, 18.61], [0.764, 9.656, 18.529], [3.463, 5.914, 18.588], [6.119, 2.082, 18.614], [6.786, 11.051, 19.405], [1.441, 7.315, 19.382], [4.106, 3.517, 19.42], [6.787, 8.259, 19.379], [1.455, 4.49, 19.405], [4.13, 0.666, 19.419], [4.119, 7.792, 20.225], [6.79, 4.008, 20.251], [1.458, 11.531, 20.243], [5.463, 5.887, 20.233], [0.113, 2.092, 20.253], [2.775, 9.675, 20.22], [5.469, 10.148, 21.055], [0.107, 6.366, 21.065], [2.788, 2.572, 21.106], [0.116, 9.201, 21.045], [2.77, 5.4, 21.079], [5.453, 1.629, 21.097], [2.108, 7.774, 21.885], [4.778, 3.988, 21.924], [7.467, 11.561, 21.912], [6.135, 7.788, 21.893], [0.768, 3.988, 21.908], [3.458, 11.55, 21.929], [4.111, 9.187, 22.701], [6.782, 5.402, 22.703], [1.468, 1.635, 22.756], [4.121, 6.368, 22.686], [6.788, 2.576, 22.761], [1.44, 10.132, 22.729], [1.434, 5.878, 23.569], [4.128, 2.095, 23.621], [6.816, 9.683, 23.572], [2.756, 3.964, 23.596], [5.471, 11.581, 23.608], [0.118, 7.787, 23.56], [2.783, 8.23, 24.391], [5.436, 4.457, 24.436], [0.15, 0.712, 24.432], [5.449, 7.297, 24.393], [0.119, 3.55, 24.43], [2.803, 11.094, 24.433]]}}, {"contact_face": "(110)", "contact_strains_percent": [5.0, 5.0], "area_angstrom2": 68.2, "formula": "As40Ga35Si12V47", "electron_barrier_eV": 0.61, "hole_barrier_eV": 0.61, "interface_energy_J_per_m2": 0.95, "rough_electron_barriers_at_the_semiconductors_upper_and_lower_faces_from_the_field_in_its_middle_eV": [0.78, 0.45], "depth_of_the_deepest_atom_whose_bonding_differs_from_the_bulks_angstrom": 3.9, "k_mesh": [4, 4, 1], "largest_force_eV_per_angstrom": 0.116, "relaxation_settled": true, "thickest_mixed_layer_angstrom": 1.1, "contact_atoms": 59, "contact_atoms_over_3.6_angstrom_from_the_semiconductors": 32, "structure_from_the_learned_potential": {"lattice_angstrom": [[4.01, 5.671, 0.0], [-8.019, 5.671, 0.0], [-0.027, -0.603, 36.387]], "species": ["V", "V", "V", "V", "Si", "Si", "Si", "Si", "V", "V", "V", "V", "V", "Ga", "V", "V", "V", "V", "V", "V", "As", "As", "Ga", "As", "As", "As", "As", "Ga", "Ga", "Ga", "Ga", "Ga", "Ga", "As", "As", "As", "Ga", "As", "Ga", "As", "Ga", "As", "Ga", "As", "Ga", "As", "Ga", "As", "Ga", "As", "Ga", "As", "Ga", "As", "Ga", "As", "Ga", "As", "Ga", "As", "Ga", "As", "Ga", "As", "Ga", "As", "Ga", "As", "Ga", "As", "Ga", "As", "Ga", "As", "Ga", "As", "Ga", "As", "As", "As", "Ga", "As", "Ga", "Ga", "Ga", "Ga", "As", "As", "As", "As", "Ga", "As", "As", "As", "V", "V", "V", "V", "V", "V", "V", "V", "V", "V", "V", "V", "Si", "Si", "Si", "Si", "V", "V", "V", "V", "V", "V", "V", "V", "V", "V", "V", "V", "Si", "Si", "Si", "Si", "V", "V", "V", "V", "V", "V", "V", "V"], "cartesian_positions_angstrom": [[0.625, 2.515, -15.89], [-4.322, 8.192, -15.873], [-0.346, 5.358, -15.863], [-3.362, 5.376, -15.84], [2.18, 4.742, -15.135], [-5.847, 5.993, -15.132], [-1.88, 3.203, -15.107], [-1.852, 7.505, -15.075], [0.722, 6.87, -14.322], [-4.445, 3.871, -14.324], [-3.271, 9.715, -14.278], [-0.401, 1.012, -14.206], [0.131, 3.956, -13.717], [-5.807, 8.233, -13.625], [-1.902, 5.332, -13.656], [-3.807, 6.744, -13.574], [2.628, 5.326, -12.61], [-2.2, 2.576, -12.615], [-6.188, 5.487, -12.611], [-1.516, 8.039, -12.553], [0.037, 5.893, -12.177], [-3.786, 4.506, -12.033], [0.296, 2.046, -11.943], [-3.697, 9.176, -11.901], [2.104, 7.224, -10.201], [-6.139, 7.0, -10.078], [-1.945, 7.303, -10.064], [-4.05, 11.14, -10.034], [-3.915, 5.833, -9.936], [0.021, 5.953, -9.707], [-6.041, 8.446, -8.043], [-1.965, 2.853, -8.04], [-2.007, 8.551, -7.997], [-3.996, 4.282, -8.035], [0.036, 4.242, -8.012], [-4.058, 9.864, -7.985], [-4.01, 5.671, -6.015], [-2.005, 7.088, -6.015], [0.0, 0.0, -6.015], [-6.015, 7.088, -6.015], [0.0, 5.671, -6.015], [-2.005, 1.418, -6.015], [-2.005, 8.506, -4.01], [-4.01, 4.253, -4.01], [2.005, 2.835, -4.01], [-4.01, 9.924, -4.01], [-2.005, 2.835, -4.01], [0.0, 4.253, -4.01], [-4.01, 5.671, -2.005], [-2.005, 7.088, -2.005], [0.0, 0.0, -2.005], [-6.015, 7.088, -2.005], [0.0, 5.671, -2.005], [-2.005, 1.418, -2.005], [-2.005, 8.506, 0.0], [-4.01, 4.253, 0.0], [2.005, 2.835, 0.0], [-4.01, 9.924, 0.0], [-2.005, 2.835, 0.0], [0.0, 4.253, 0.0], [-4.01, 5.671, 2.005], [-2.005, 7.088, 2.005], [0.0, 0.0, 2.005], [-6.015, 7.088, 2.005], [0.0, 5.671, 2.005], [-2.005, 1.418, 2.005], [-2.005, 8.506, 4.01], [-4.01, 4.253, 4.01], [2.005, 2.835, 4.01], [-4.01, 9.924, 4.01], [-2.005, 2.835, 4.01], [0.0, 4.253, 4.01], [-4.01, 5.671, 6.015], [-2.005, 7.088, 6.015], [0.0, 0.0, 6.015], [-6.015, 7.088, 6.015], [0.0, 5.671, 6.015], [-2.005, 1.418, 6.015], [0.069, 4.226, 7.974], [-4.04, 4.211, 8.009], [-5.871, 8.587, 7.945], [-4.004, 10.12, 8.166], [-2.134, 8.617, 7.94], [-1.946, 2.82, 8.055], [-0.073, 5.957, 9.642], [-4.118, 5.717, 9.913], [-2.12, 7.132, 9.897], [-6.037, 7.406, 10.187], [1.89, 7.367, 10.333], [2.981, 5.076, 10.856], [0.217, 1.325, 11.803], [-3.927, 4.082, 11.9], [0.004, 5.188, 11.953], [-3.697, 8.35, 12.066], [1.873, 3.403, 12.294], [-2.343, 6.3, 12.357], [-1.618, 3.182, 12.405], [-5.337, 6.148, 12.462], [0.12, 7.544, 13.342], [2.081, 6.165, 13.346], [-3.865, 10.497, 13.339], [-1.816, 9.056, 13.485], [0.689, 2.002, 14.127], [-3.325, 4.846, 14.182], [-0.462, 4.65, 14.224], [-4.447, 7.532, 14.217], [2.125, 4.048, 14.863], [-1.893, 2.617, 14.888], [-1.87, 6.866, 14.894], [-5.887, 5.503, 14.914], [3.622, 6.166, 15.622], [0.648, 6.184, 15.635], [-0.377, 8.999, 15.666], [-3.362, 9.055, 15.678], [-1.875, 4.754, 16.512], [-5.894, 7.604, 16.506], [0.129, 3.334, 16.495], [-3.871, 6.172, 16.523], [-1.372, 7.602, 17.349], [2.641, 4.763, 17.338], [1.623, 7.584, 17.344], [-2.39, 10.412, 17.353], [-3.884, 4.047, 18.107], [0.124, 1.203, 18.081], [0.135, 5.465, 18.09], [-3.892, 8.303, 18.098], [-2.386, 6.178, 18.854], [1.609, 3.317, 18.86], [-1.356, 3.337, 18.85], [-5.377, 6.198, 18.863], [0.123, 7.588, 19.686], [-3.884, 10.425, 19.682], [2.143, 6.195, 19.668], [-1.889, 8.979, 19.684]]}, "structure_relaxed_in_r2scan": {"lattice_angstrom": [[4.01, 5.671, 0.0], [-8.019, 5.671, 0.0], [-0.078, -0.65, 36.405]], "species": ["V", "V", "V", "V", "Si", "Si", "Si", "Si", "V", "V", "V", "V", "V", "Ga", "V", "V", "V", "V", "V", "V", "As", "As", "Ga", "As", "As", "As", "As", "Ga", "Ga", "Ga", "Ga", "Ga", "Ga", "As", "As", "As", "Ga", "As", "Ga", "As", "Ga", "As", "Ga", "As", "Ga", "As", "Ga", "As", "Ga", "As", "Ga", "As", "Ga", "As", "Ga", "As", "Ga", "As", "Ga", "As", "Ga", "As", "Ga", "As", "Ga", "As", "Ga", "As", "Ga", "As", "Ga", "As", "Ga", "As", "Ga", "As", "Ga", "As", "As", "As", "Ga", "As", "Ga", "Ga", "Ga", "Ga", "As", "As", "As", "As", "Ga", "As", "As", "As", "V", "V", "V", "V", "V", "V", "V", "V", "V", "V", "V", "V", "Si", "Si", "Si", "Si", "V", "V", "V", "V", "V", "V", "V", "V", "V", "V", "V", "V", "Si", "Si", "Si", "Si", "V", "V", "V", "V", "V", "V", "V", "V"], "cartesian_positions_angstrom": [[0.6, 2.557, -15.895], [-4.324, 8.219, -15.878], [-0.384, 5.364, -15.863], [-3.353, 5.384, -15.855], [2.158, 4.79, -15.139], [-5.831, 6.018, -15.135], [-1.914, 3.217, -15.136], [-1.867, 7.54, -15.107], [0.663, 6.879, -14.345], [-4.419, 3.879, -14.352], [-3.284, 9.748, -14.284], [-0.447, 1.073, -14.207], [0.102, 3.973, -13.739], [-5.796, 8.303, -13.626], [-1.928, 5.363, -13.68], [-3.83, 6.782, -13.598], [2.594, 5.427, -12.553], [-2.188, 2.605, -12.614], [-6.133, 5.521, -12.592], [-1.578, 8.002, -12.532], [0.012, 5.912, -12.182], [-3.792, 4.505, -12.046], [0.352, 2.106, -11.962], [-3.723, 9.162, -11.925], [2.106, 7.25, -10.179], [-6.153, 7.0, -10.078], [-1.98, 7.293, -10.021], [-4.077, 11.15, -10.039], [-3.946, 5.82, -9.948], [0.025, 5.982, -9.728], [-6.047, 8.445, -8.029], [-1.95, 2.86, -8.023], [-2.024, 8.558, -7.98], [-3.997, 4.27, -8.028], [0.046, 4.26, -8.021], [-4.073, 9.874, -7.978], [-4.01, 5.671, -6.015], [-2.005, 7.088, -6.015], [0.0, 0.0, -6.015], [-6.015, 7.088, -6.015], [0.0, 5.671, -6.015], [-2.005, 1.418, -6.015], [-2.005, 8.506, -4.01], [-4.01, 4.253, -4.01], [2.005, 2.835, -4.01], [-4.01, 9.924, -4.01], [-2.005, 2.835, -4.01], [0.0, 4.253, -4.01], [-4.01, 5.671, -2.005], [-2.005, 7.088, -2.005], [0.0, 0.0, -2.005], [-6.015, 7.088, -2.005], [0.0, 5.671, -2.005], [-2.005, 1.418, -2.005], [-2.005, 8.506, 0.0], [-4.01, 4.253, 0.0], [2.005, 2.835, 0.0], [-4.01, 9.924, 0.0], [-2.005, 2.835, 0.0], [0.0, 4.253, 0.0], [-4.01, 5.671, 2.005], [-2.005, 7.088, 2.005], [0.0, 0.0, 2.005], [-6.015, 7.088, 2.005], [0.0, 5.671, 2.005], [-2.005, 1.418, 2.005], [-2.005, 8.506, 4.01], [-4.01, 4.253, 4.01], [2.005, 2.835, 4.01], [-4.01, 9.924, 4.01], [-2.005, 2.835, 4.01], [0.0, 4.253, 4.01], [-4.01, 5.671, 6.015], [-2.005, 7.088, 6.015], [0.0, 0.0, 6.015], [-6.015, 7.088, 6.015], [0.0, 5.671, 6.015], [-2.005, 1.418, 6.015], [0.118, 4.23, 7.955], [-4.03, 4.196, 7.993], [-5.832, 8.586, 7.956], [-3.977, 10.136, 8.155], [-2.137, 8.598, 7.957], [-1.91, 2.856, 8.021], [0.021, 5.954, 9.644], [-4.087, 5.681, 9.918], [-2.067, 7.091, 9.905], [-6.073, 7.27, 10.164], [1.924, 7.459, 10.257], [2.945, 4.908, 10.94], [0.069, 1.307, 11.756], [-4.01, 4.081, 11.948], [-0.076, 5.208, 11.984], [-3.793, 8.298, 12.048], [1.698, 3.353, 12.386], [-2.361, 6.313, 12.369], [-1.733, 3.16, 12.399], [-5.434, 6.125, 12.433], [0.039, 7.522, 13.426], [1.999, 6.139, 13.415], [-3.958, 10.451, 13.354], [-1.934, 9.032, 13.537], [0.565, 1.964, 14.123], [-3.418, 4.809, 14.244], [-0.513, 4.637, 14.264], [-4.546, 7.537, 14.213], [2.027, 4.001, 14.908], [-1.969, 2.608, 14.925], [-1.976, 6.838, 14.943], [-5.97, 5.501, 14.938], [3.522, 6.13, 15.647], [0.57, 6.146, 15.674], [-0.47, 8.974, 15.68], [-3.457, 9.028, 15.694], [-1.961, 4.729, 16.536], [-5.962, 7.576, 16.537], [0.042, 3.305, 16.525], [-3.957, 6.146, 16.553], [-1.454, 7.571, 17.383], [2.553, 4.719, 17.362], [1.562, 7.55, 17.373], [-2.459, 10.414, 17.37], [-3.966, 4.018, 18.12], [0.048, 1.179, 18.088], [0.047, 5.441, 18.114], [-3.958, 8.29, 18.112], [-2.478, 6.168, 18.852], [1.556, 3.306, 18.886], [-1.437, 3.299, 18.843], [-5.476, 6.154, 18.883], [0.043, 7.565, 19.704], [-3.946, 10.41, 19.715], [2.077, 6.168, 19.665], [-1.969, 8.966, 19.704]]}}], "notes_on_the_results": {"notes": ["in cell 2 the two interfaces together are rich in the semiconductor's anions, as the search could choose among a face's endings and add atoms; a real contact with fewer to draw on could have another barrier", "the search could add or remove atoms at the chemical potentials given, as if from a reservoir, and the interface energy includes what that gained; had the two crystals been their only source, with pure elements left over, the same cells would give 1.55 J/m², or less if those elements reacted in turn", "the calculated gap is 0.2 to 0.4 eV narrower than the measured one"]}, "run_times": ["structure search with the learned potential PET-MAD, 2 runs (134 to 211 atoms): 711 to 1,541 s each on 16 vCPUs (AMD EPYC).", "r²SCAN relaxation in our DFT code (211 atoms): 229 s on 60 vCPUs (Intel Xeon).", "r²SCAN single point in our DFT code (211 atoms): 857 s on 60 vCPUs (Intel Xeon).", "r²SCAN relaxation in our DFT code (134 atoms): 259 s on 16 vCPUs (AMD EPYC).", "r²SCAN single point in our DFT code (134 atoms): 260 s on 16 vCPUs (AMD EPYC)."]}